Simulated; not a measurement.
{"formula": "V2Co4Ni3", "space_group": "C2/m", "property": "magnetocrystalline anisotropy and orbital moments", "method": {"name": "r²SCAN with spin–orbit coupling, in the projected form, by second variation, summed by tetrahedra, without the spins' canting", "program": "dft", "known_error": "On 20 ferromagnetic metals in our tests, given their measured structures and orders, it had the measured easy direction for 16 and the anisotropy constant within a factor of two for 10, but another order can reverse its sign. r²SCAN has no unique form for spins that can tilt. On 60 random magnets with small cells, in the DFT code but with smearing, older PAW data and coarser k-meshes, the spin–orbit part in its multicollinear form, which we trust less, differed from the projected form's by a median of 21%, and had the other sign for 6."}, "notes": ["The anisotropy field is 2K/M, the magnetic hardness is √(K/μ₀M²), and the bound on the energy product is for a coercivity as large as that field.", "The anisotropy is for 0 K, and includes the dipolar energy. We haven't tested the orbital moments against measurements.", "The remaining notes are on the crystal's structure and ground state.", "r²SCAN puts the magnetic metals Cr, Fe and Co too low in energy beside many of their compounds, so one that has been made can seem unstable, most of all where that element is among its competing phases.", "r²SCAN can give a metal moments that are too large, or that the real one lacks, and can choose the wrong order."], "structure": {"cell": {"a": 7.867, "b": 3.541, "c": 7.502, "beta": 108.11}, "sites": [["V", "4i", 0.3348, 0, 0.7763], ["Co", "4i", 0.0029, 0, 0.6642], ["Co", "4i", 0.3299, 0, 0.1058], ["Ni", "2a", 0, 0, 0], ["Ni", "4i", 0.3323, 0, 0.4436]], "relaxed_in": "r²SCAN", "starting_structure": "a calculated one from the Alexandria database"}, "values": {"anisotropy_constant_MJ_per_m3": 0.25, "anisotropy_energy_meV_per_magnetic_atom": 0.026, "easy_axis": "[1 0 −2]", "hard_axis": "b", "direction_is_clear_of_the_k_point_error": true, "anisotropy_field_T": 1.0, "magnetic_hardness_parameter": 0.89, "bound_on_the_energy_product_kJ_per_m3": 80, "spin_magnetisation_T": 0.63, "orbital_moments_μB": {"spins along [1 0 −2]": {"V": -0.014, "Co1": 0.08, "Co2": 0.067, "Ni1": 0.022, "Ni2": 0.027}, "spins along [403]": {"V": -0.014, "Co1": 0.072, "Co2": 0.065, "Ni1": 0.017, "Ni2": 0.03}}}, "ground_state": {"method": "r²SCAN", "program": "dft", "energy_above_hull_meV_per_atom": 81, "magnetic_order": "ferrimagnetic"}, "notes_on_the_results": {"notes": ["In the calculated order, spins are parallel out to 2.45 Å, and opposed in all of the Co1–V pairs at 2.48 Å and in all of the Co2–V pairs at 2.48 Å. An element's sites are numbered as they come in the structure. The real crystal's pattern can be another.", "Spin–orbit coupling is added to the collinear state by second variation. In r²SCAN the spin moments within atomic spheres are V −0.87, Co1 1.75, Co2 1.52, Ni1 0.35, Ni2 0.48 μB. The magnetic atoms are taken to be those of V, Co1 and Co2.", "The easiest direction is [1 0 −2]. Spins along [403] cost 0.0262 meV per magnetic atom more, and along b, the hardest, 0.0523. The barrier between the first two is K = 0.254 MJ/m³, to within about 0.018 from the k-points and how they are summed.", "In meV per magnetic atom, the energy along [403] less that along [1 0 −2] is made of +0.0330 from spin–orbit coupling in second variation with smearing, −0.0017 from removing the smearing and −0.0051 from the dipolar fields between the atoms (without a sample's shape). Half the change in each element's spin–orbit energy is V −0.0023, Co +0.0401, Ni −0.0058. That splits what two elements cause together equally between them, and would add up to the first part if second order were exact.", "Orbital moments are means over a site's atoms, projected on orthogonalised (Löwdin) atomic orbitals, in second variation, and positive where parallel to the atom's spin.", "The dipolar part is summed over the spin density of the run without spin–orbit coupling. It leaves out each atom's field on itself, taking an atom to be all the points that lie nearest to it. With touching spheres as the atoms, it would be −0.0050 meV per magnetic atom, in place of −0.0051.", "In its projected form, r²SCAN sees the spin density only along the direction that is being tested, so a tilt of the spins away from that direction has no exchange field. Symmetry lets the spins cant when they lie along some of these directions. The projected form leaves out the energy of that canting, which can exceed the whole anisotropy, and reverse its sign.", "The finest k-mesh has 4,320 points. The directions' energies are summed on it by tetrahedra, which have no smearing but converge more slowly with the k-mesh. The density, the spin and orbital moments and the elements' shares have a Gaussian smearing of 0.1 eV. The PAW data and the cutoff, of 561 eV, are the defaults of the DFT code."]}, "run_times": {"this_property": ["r²SCAN single point (9 atoms, 540 k-points, spin-polarised): 59 s on 8 vCPUs (Intel Xeon).", "NumPy and SciPy, dipolar sum over the spin density: 6 s on 8 vCPUs (Intel Xeon).", "r²SCAN single point with force-theorem magnetic anisotropy, continued from the converged state (9 atoms, 540 k-points, 4,320-point k-mesh for the non-self-consistent bands, spin-polarised): 12 min on 8 vCPUs (Intel Xeon).", "Together these used 1.8 vCPU-hours."]}}